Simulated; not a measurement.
{"formula": "Co2AuGe4", "space_group": "R-3m", "property": "electric field gradients and quadrupole couplings", "method": {"name": "r²SCAN", "program": "dft", "known_error": "These runs use's own PAW data, which differ from the ground state's."}, "notes": ["The gradients are for atoms at rest. Vzz is the tensor's principal value of largest size. A coupling is the size of eQVzz/h, for the isotope's tabulated quadrupole moment Q (Stone, IAEA, INDC(NDS)-0833, 2021). A site's number counts its element's sites in the structure's order.", "Spin–orbit coupling is left out, which can move the gradients at and beside Au. In our tests it moved some heavy elements' by next to nothing, and Bi's in Bi₂Se₃ by over half.", "The remaining notes are on the crystal's structure and ground state.", "r²SCAN puts the magnetic metals Cr, Fe and Co too low in energy beside many of their compounds, so one that has been made can seem unstable, most of all where that element is among its competing phases."], "caution": "Some of these results are doubtful; see the notes after them.", "structure": {"cell": {"a": 3.812, "c": 25.642}, "sites": [["Co", "6c", 0, 0, 0.1013], ["Au", "3a", 0, 0, 0], ["Ge", "6c", 0, 0, 0.1963], ["Ge", "6c", 0, 0, 0.3965]], "relaxed_in": "r²SCAN", "starting_structure": "a calculated one from the Alexandria database"}, "values": {"sites": {"Co": {"Vzz_1e21_V_per_m2": -0.23, "asymmetry": 0.0, "isotope": "59Co", "quadrupole_coupling_size_MHz": 2.31, "highest_NQR_line_MHz": 0.496}, "Au": {"Vzz_1e21_V_per_m2": -32.6, "asymmetry": 0.0, "Vzz_axis": "along c (towards a neighbouring Co)", "isotope": "197Au", "quadrupole_coupling_size_MHz": 432, "highest_NQR_line_MHz": 216}, "Ge1": {"Vzz_1e21_V_per_m2": -0.82, "asymmetry": 0.0, "isotope": "73Ge", "quadrupole_coupling_size_MHz": 3.87, "highest_NQR_line_MHz": 0.645}, "Ge2": {"Vzz_1e21_V_per_m2": 9.91, "asymmetry": 0.0, "isotope": "73Ge", "quadrupole_coupling_size_MHz": 46.9, "highest_NQR_line_MHz": 7.82}}}, "ground_state": {"method": "r²SCAN", "program": "dft", "energy_above_hull_meV_per_atom": 47, "magnetic_order": "none"}, "notes_on_the_results": {"notes": ["By Löwdin's projections in the DFT code, Au's d orbitals hold 9.55 electrons, and dxy + dx²−y² − (dxz + dyz)/2 − dz² is +0.06, with z along the axis of Vzz. These counts move charge from anions to cations, so they compare only between sites with like neighbours, and to about 0.03 electron. A positive imbalance makes Vzz more positive, but uneven p orbitals, which aren't counted, often outweigh it.", "The gradient at Au is less sure than the known error says. Those of linear gold(I) were 11 to 38% too small, and those of square-planar gold(III) up to 1.9 mm/s off, most of all where the measured one is near zero.", "At Co, Ge1 and Ge2, a coarser mesh of k-points may change the gradient by up to a quarter, or by 0.04 × 10²¹ V/m² where it is small."]}, "run_times": {"this_property": ["r²SCAN single point with electric field gradients (7 atoms, 4,624 k-points): 71 s on 4 vCPUs (Intel Xeon).", "r²SCAN single point with electric field gradients on a coarser k-mesh as a check (7 atoms, 2,646 k-points): 74 s on 4 vCPUs (Intel Xeon).", "r²SCAN single point (7 atoms, 968 k-points): 24 s on 4 vCPUs (AMD EPYC).", "Together these used 11 vCPU-minutes."]}}